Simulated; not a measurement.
{"material": "amorphous SiO₂/largely crystalline HfO₂ with an oxide layer of 75% C and 25% Al", "family": "dipole layers between amorphous silica and largely crystalline hafnia", "design": {"dopant": "C", "codopant": "Al", "share": 25}, "added_cations_1e14_per_cm2": {"Al": 1.81, "C": 5.44}, "method": "Learned potentials made this structure. NEP89 quenched the two films, and PET-MAD relaxed them, and then, with every mass set to 25 u, melted the middle of the stack at 5000 K, held it at 3200 K for 4.5 ps, cooled it to 1400 K in 9 ps and then to 100 K, and relaxed it. r²SCAN at 500 eV (PAW, Γ point, dipole correction) then relaxed it for up to 12 steps, towards 0.12 eV/Å. Atoms tagged 0 stayed where the potentials put them, and those tagged 2 moved as one body. The undoped stacks' and crystalline oxides' values were calculated beforehand in the DFT code, with the same PAW files. A threshold shift is the vacuum step of a blank, which is the same stack with a layer of HfO₂, less this stack's. In trials with C alone, no chain of bonds joined the silica to the hafnia in 12 of 16 cells. The shift of such a cell is that of two separate faces with the oxide between them, and not of a bonded gate stack. About half of the carbon was free CO₂.", "check_against_measurements": "This method missed its check: for six elements, differences between mean shifts were 0.32 V off, where 0.25 was allowed and predicting no change gives 0.44. That supports a large change's direction, and not its size. The other quantities are unchecked. Measured with Al alone, in other stacks: +40 mV for each 10¹⁴/cm² (Suarez-Segovia et al., IEEE Electron Device Letters), and +0.12 V for 0.56 nm of its oxide (Zheng et al., IEEE Transactions on Electron Devices, 2022). No measured shift was compared for C.", "limits": "There is no silicon channel, gate metal or fixed charge, and the layer was put at the interface by hand. The potentials have no explicit long-range electrostatics. PET-MAD's energies favour large dipoles more than r²SCAN's do, so it probably exaggerates differences between layers. The slab's free faces can set its gap. The melt's height is fixed by an assumed volume for each oxide, which the added thickness mostly repeats.", "note": "This is one small glass. Its step scatters from glass to glass by 0.6 to 1.2 V, depending on the layer, so only the mean of many is a prediction. A state's shares are as the DFT code divides it among the atoms, and another division would give other shares.", "zero_of_the_shifts": "The blank only adds HfO₂ to HfO₂, which should shift nothing, yet its vacuum step lies 0.26 ± 0.05 V from that of the stack with no layer, for an unknown cause. So the zero of these shifts is unsure by about that much, and those from the blank were mostly more negative than the measured ones.", "threshold_shift_of_all_cells_V": {"mean": -0.354, "standard_error": 0.119, "cells": 121, "mean_from_the_stack_with_no_layer": -0.088}, "r2SCAN": {"vacuum_step_hafnia_less_silica_eV": 0.773, "slab_gap_eV": 2.961, "highest_filled_state_shares": {"O": 0.94, "Si": 0.0, "Hf": 0.05, "C": 0.0, "Al": 0.0}, "lowest_empty_state_shares": {"O": 0.66, "Si": 0.33, "Hf": 0.0, "C": 0.02, "Al": 0.0}, "threshold_shift_V": -2.627, "largest_force_left_eV_per_angstrom": 0.818, "dopants": {"Al": {"effective_coordination_number": 3.97, "oxygen_bond_angstrom": 1.767, "share_of_its_oxygens_on_Si": 0.38, "share_of_its_oxygens_on_Hf": 0.38}, "C": {"effective_coordination_number": 2.47, "oxygen_bond_angstrom": 1.222, "share_of_its_oxygens_on_Si": 0.13, "share_of_its_oxygens_on_Hf": 0.4}}, "Si_O_Si_bridges": 45, "oxygens_on_one_Si": 6, "O_O_bonds": 0}, "structure_from_the_learned_potentials": {"cell_angstrom": [10.5, 10.5, 30.0], "elements": "O O O O O O O O O O Si O O Si O Si O Si Si Si O O Si O Si Si O O O O O O O O O Si Si Si Si O O O O Si Si Si Si O O O O O O Si O Si Si Si O Si Si O O O Si O O O O O O O Hf O O Hf O O O Hf Hf O Hf O Hf Hf Hf Hf O Hf O O Hf O O O Hf Hf Hf O O O O O O O O O O O O Hf Hf O Hf Hf O O O Hf O O Hf O O O O O Hf O O O O O O Hf O O Hf O O O O Hf C O O O O O C O C Al O O C C O O O C O O O Al O", "tags": "00000010100110011001011100111000000101111111001101010010101110101011111111121122221111221121212211222221111222121122121111112121212212212211222211111111111111111111111", "positions_angstrom": [[5.554, 1.892, 6.284], [6.562, 4.452, 5.775], [10.26, 9.547, 7.721], [0.335, 1.472, 8.84], [4.855, 10.169, 7.648], [3.696, 0.195, 5.307], [9.196, 4.548, 12.127], [0.95, 10.071, 5.394], [2.285, 9.947, 12.051], [6.982, 8.707, 7.749], [5.445, 3.518, 6.578], [3.242, 9.538, 14.443], [4.564, 0.802, 11.553], [2.313, 3.588, 6.211], [0.058, 5.784, 7.986], [4.136, 6.38, 9.481], [4.286, 1.165, 15.591], [0.138, 5.9, 6.372], [1.889, 1.726, 8.443], [3.244, 9.0, 12.952], [4.656, 7.613, 8.553], [4.012, 6.027, 11.122], [2.915, 0.42, 15.263], [7.984, 4.095, 9.909], [2.177, 0.62, 5.768], [10.296, 10.442, 9.049], [6.541, 4.574, 12.042], [6.534, 1.427, 18.866], [6.179, 1.573, 9.796], [8.821, 9.131, 5.69], [3.919, 3.954, 6.12], [5.776, 3.847, 8.168], [0.394, 7.495, 6.022], [2.238, 0.575, 7.376], [6.264, 9.827, 5.508], [5.524, 9.986, 11.526], [7.304, 8.705, 6.136], [4.595, 1.856, 10.329], [1.25, 7.114, 12.011], [3.559, 8.363, 16.96], [8.71, 0.367, 9.599], [5.748, 5.582, 9.797], [2.651, 7.509, 12.743], [1.148, 5.719, 9.304], [7.601, 5.665, 6.218], [6.919, 4.729, 8.972], [7.577, 0.996, 10.594], [4.818, 8.927, 12.49], [7.612, 5.646, 7.84], [2.792, 5.744, 8.81], [9.173, 5.46, 5.771], [0.221, 8.313, 12.36], [2.057, 3.175, 7.759], [10.387, 9.056, 6.178], [0.539, 9.744, 10.246], [5.102, 0.3, 6.164], [5.132, 4.815, 11.273], [5.566, 8.991, 8.514], [0.707, 4.467, 10.261], [0.661, 9.818, 11.879], [7.928, 3.827, 11.523], [7.103, 7.134, 5.681], [1.405, 2.859, 16.803], [1.957, 2.213, 5.345], [0.316, 4.354, 11.889], [1.336, 4.87, 5.861], [5.598, 9.318, 10.051], [0.892, 5.678, 12.61], [4.513, 3.403, 10.875], [1.223, 6.983, 10.347], [3.207, 1.662, 9.473], [7.069, 10.409, 11.717], [5.046, 2.911, 19.336], [6.267, 9.136, 20.044], [8.539, 7.024, 20.983], [1.341, 7.221, 23.16], [8.816, 9.937, 20.359], [0.139, 4.72, 18.313], [8.341, 5.855, 24.636], [10.091, 4.556, 24.265], [4.843, 1.972, 23.163], [4.843, 5.852, 24.632], [10.022, 5.552, 20.332], [9.741, 9.944, 15.42], [1.755, 3.224, 19.079], [10.197, 8.484, 20.396], [6.589, 9.804, 24.262], [6.594, 4.559, 24.263], [2.539, 4.594, 17.476], [6.842, 0.391, 20.533], [6.59, 8.332, 22.87], [10.281, 2.25, 18.964], [1.34, 1.97, 23.164], [1.17, 7.16, 21.115], [1.34, 8.661, 24.685], [8.339, 0.602, 24.64], [5.137, 8.602, 18.474], [10.085, 1.057, 20.548], [10.089, 9.806, 24.263], [3.092, 3.081, 22.879], [10.091, 3.082, 22.877], [8.338, 8.661, 24.682], [4.844, 3.412, 24.69], [6.082, 6.838, 18.577], [0.993, 9.974, 20.3], [2.554, 6.752, 18.838], [4.764, 6.806, 21.027], [4.838, 0.602, 24.635], [10.091, 8.331, 22.873], [3.091, 8.333, 22.873], [6.048, 4.31, 20.22], [8.34, 7.22, 23.158], [2.947, 5.922, 20.564], [3.132, 1.739, 18.982], [4.84, 7.22, 23.158], [3.092, 4.556, 24.265], [1.425, 1.904, 21.017], [1.342, 5.851, 24.634], [1.385, 8.174, 16.598], [6.58, 6.138, 20.311], [10.277, 7.134, 18.928], [3.473, 4.147, 19.851], [1.205, 6.345, 17.537], [1.215, 4.57, 20.615], [8.342, 3.413, 24.69], [8.326, 1.838, 21.102], [10.088, 5.803, 22.678], [5.238, 3.047, 17.406], [8.341, 1.969, 23.165], [4.885, 1.446, 20.974], [1.34, 3.41, 24.693], [3.084, 0.554, 22.679], [8.52, 4.528, 19.592], [3.091, 5.805, 22.679], [10.087, 0.554, 22.68], [2.992, 0.426, 20.49], [4.841, 8.66, 24.686], [6.588, 0.554, 22.679], [5.898, 1.307, 16.747], [3.659, 9.402, 19.584], [1.338, 0.601, 24.637], [6.593, 5.804, 22.675], [6.594, 3.083, 22.876], [3.09, 9.807, 24.263], [1.717, 4.051, 16.573], [1.772, 1.258, 14.564], [10.348, 0.453, 12.609], [1.198, 4.907, 15.786], [8.013, 2.232, 11.582], [5.905, 9.896, 17.237], [4.838, 5.343, 14.68], [7.552, 1.663, 15.523], [8.627, 2.346, 15.675], [0.378, 1.741, 13.675], [2.278, 10.19, 16.66], [9.55, 2.327, 14.81], [8.815, 6.103, 15.419], [9.766, 9.86, 16.58], [4.45, 4.664, 13.808], [8.079, 5.347, 14.954], [9.743, 9.809, 17.747], [2.449, 8.881, 16.751], [8.713, 3.092, 16.738], [9.548, 6.869, 15.902], [0.788, 3.027, 12.573], [9.286, 3.564, 18.318], [5.219, 6.027, 15.528]]}, "structure_after_r2SCAN": {"cell_angstrom": [10.5, 10.5, 30.0], "elements": "O O O O O O O O O O Si O O Si O Si O Si Si Si O O Si O Si Si O O O O O O O O O Si Si Si Si O O O O Si Si Si Si O O O O O O Si O Si Si Si O Si Si O O O Si O O O O O O O Hf O O Hf O O O Hf Hf O Hf O Hf Hf Hf Hf O Hf O O Hf O O O Hf Hf Hf O O O O O O O O O O O O Hf Hf O Hf Hf O O O Hf O O Hf O O O O O Hf O O O O O O Hf O O Hf O O O O Hf C O O O O O C O C Al O O C C O O O C O O O Al O", "tags": "00000010100110011001011100111000000101111111001101010010101110101011111111121122221111221121212211222221111222121122121111112121212212212211222211111111111111111111111", "positions_angstrom": [[5.554, 1.892, 6.284], [6.562, 4.452, 5.775], [10.26, 9.547, 7.721], [0.335, 1.472, 8.84], [4.855, 10.169, 7.648], [3.696, 0.195, 5.307], [9.243, 4.473, 12.086], [0.95, 10.071, 5.394], [2.366, 9.846, 11.976], [6.982, 8.707, 7.749], [5.445, 3.518, 6.578], [3.275, 9.434, 14.414], [4.601, 0.81, 11.573], [2.313, 3.588, 6.211], [0.058, 5.784, 7.986], [4.171, 6.339, 9.438], [4.577, 0.971, 15.456], [0.138, 5.9, 6.372], [1.889, 1.726, 8.443], [3.292, 8.919, 12.929], [4.656, 7.613, 8.553], [3.997, 6.027, 11.058], [3.124, 0.348, 15.247], [7.998, 4.071, 9.874], [2.177, 0.62, 5.768], [10.296, 10.442, 9.049], [6.566, 4.546, 12.01], [6.717, 1.337, 18.808], [6.175, 1.543, 9.767], [8.821, 9.131, 5.69], [3.919, 3.954, 6.12], [5.776, 3.847, 8.168], [0.394, 7.495, 6.022], [2.238, 0.575, 7.376], [6.264, 9.827, 5.508], [5.54, 9.976, 11.524], [7.304, 8.705, 6.136], [4.599, 1.838, 10.322], [1.278, 7.08, 11.993], [3.762, 8.29, 16.957], [8.708, 0.356, 9.567], [5.758, 5.574, 9.798], [2.69, 7.428, 12.735], [1.177, 5.698, 9.29], [7.601, 5.665, 6.218], [6.919, 4.729, 8.972], [7.572, 0.976, 10.566], [4.864, 8.878, 12.46], [7.612, 5.646, 7.84], [2.804, 5.735, 8.762], [9.173, 5.46, 5.771], [0.273, 8.298, 12.34], [2.057, 3.175, 7.759], [10.387, 9.056, 6.178], [0.549, 9.751, 10.241], [5.102, 0.3, 6.164], [5.078, 4.79, 11.362], [5.566, 8.991, 8.514], [0.758, 4.437, 10.241], [0.735, 9.8, 11.873], [7.946, 3.802, 11.489], [7.103, 7.134, 5.681], [1.474, 2.802, 16.823], [1.957, 2.213, 5.345], [0.366, 4.308, 11.872], [1.336, 4.87, 5.861], [5.583, 9.343, 10.036], [0.902, 5.651, 12.585], [4.526, 3.391, 10.81], [1.236, 6.959, 10.33], [3.201, 1.632, 9.476], [7.095, 10.37, 11.682], [5.17, 2.782, 19.265], [6.467, 9.079, 20.042], [8.762, 6.997, 20.977], [1.535, 7.148, 23.128], [9.001, 9.913, 20.248], [0.322, 4.711, 18.377], [8.535, 5.783, 24.604], [10.285, 4.484, 24.233], [5.037, 1.899, 23.131], [5.037, 5.78, 24.6], [10.268, 5.548, 20.366], [9.933, 9.635, 15.203], [1.901, 3.162, 19.092], [10.363, 8.453, 20.4], [6.783, 9.732, 24.23], [6.788, 4.487, 24.231], [2.681, 4.514, 17.436], [7.022, 0.339, 20.508], [6.784, 8.26, 22.838], [10.355, 2.278, 18.976], [1.534, 1.898, 23.132], [1.353, 7.082, 21.08], [1.534, 8.588, 24.653], [8.533, 0.53, 24.608], [5.339, 8.466, 18.534], [10.253, 1.024, 20.514], [10.283, 9.734, 24.231], [3.286, 3.009, 22.847], [10.285, 3.01, 22.845], [8.532, 8.589, 24.65], [5.038, 3.34, 24.658], [6.319, 6.708, 18.573], [1.172, 9.933, 20.295], [2.752, 6.675, 18.812], [4.983, 6.696, 20.97], [5.032, 0.53, 24.603], [10.285, 8.259, 22.841], [3.285, 8.261, 22.841], [6.202, 4.149, 20.155], [8.534, 7.148, 23.126], [3.173, 5.842, 20.539], [3.259, 1.652, 18.951], [5.034, 7.148, 23.126], [3.286, 4.484, 24.233], [1.594, 1.86, 20.973], [1.536, 5.779, 24.601], [1.583, 8.14, 16.593], [6.848, 5.94, 20.272], [10.498, 7.146, 18.912], [3.641, 4.075, 19.779], [1.387, 6.304, 17.542], [1.416, 4.506, 20.641], [8.536, 3.341, 24.658], [8.5, 1.788, 21.076], [10.282, 5.731, 22.646], [5.364, 2.858, 17.32], [8.535, 1.897, 23.133], [5.063, 1.36, 20.92], [1.534, 3.337, 24.661], [3.278, 0.482, 22.646], [8.642, 4.654, 19.576], [3.285, 5.733, 22.647], [10.281, 0.481, 22.648], [3.151, 0.336, 20.463], [5.035, 8.588, 24.654], [6.782, 0.482, 22.647], [6.134, 1.141, 16.751], [3.838, 9.309, 19.59], [1.532, 0.529, 24.605], [6.787, 5.732, 22.643], [6.788, 3.01, 22.844], [3.284, 9.735, 24.231], [1.826, 3.981, 16.57], [2.011, 1.243, 14.547], [10.502, 0.459, 12.639], [1.323, 4.833, 15.759], [8.008, 2.205, 11.547], [6.089, 9.741, 17.254], [4.42, 5.283, 14.127], [7.925, 1.521, 15.734], [8.897, 2.36, 15.759], [0.579, 1.729, 13.718], [2.519, 10.145, 16.656], [9.795, 2.326, 14.863], [8.847, 6.063, 15.488], [9.916, 9.78, 16.355], [4.27, 4.638, 13.144], [8.049, 5.538, 14.824], [9.864, 9.951, 17.505], [2.663, 8.826, 16.749], [8.912, 3.276, 16.685], [9.634, 6.618, 16.152], [0.901, 3.008, 12.56], [9.413, 3.627, 18.343], [4.576, 5.881, 15.078]]}, "run_times": ["melt and quench of 2 cells with the learned potential PET-MAD, 64 runs (167 atoms): 2,160 to 5,905 s each on 4 vCPUs (AMD EPYC, Intel Xeon).", "r²SCAN relaxation, 125 runs (167 atoms): 148 to 845 s each on 16 vCPUs (AMD EPYC, Intel Xeon).", "HSE06 single point, 4 runs (167 atoms): 375 to 515 s each on 16 vCPUs (AMD EPYC)."]}